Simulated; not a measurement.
{"formula": "C14H15N5O", "space_group": "P-1", "property": "Bader charges", "method": {"name": "r²SCAN+rVV10, with Bader's analysis of the density", "program": "our DFT code", "known_error": "In our tests on over 100 crystals, our DFT code's and VASP's mean charges of an element differed by 0.01 e in the median, and by about 0.3 e at most, in perchlorates, where our DFT code's match a calculation with all the electrons."}, "notes": ["Sites are numbered by element in the order of the structure's list, and are given only where an element's atoms differ by 0.05 e or more.", "A Bader charge is not an oxidation state: in a salt it's usually smaller, and in an alloy it also counts how the atoms share the space.", "Our own script averages the atoms' charges, and gives any maximum of the density on a bond between two like atoms of a non-metal or metalloid to those atoms."], "caution": "The crystal's structure or ground state is in some doubt; see the notes after the results.", "values": {"mean_charges_e": {"C": 0.39, "H": 0.09, "O": -1.23, "N": -1.1}, "charges_of_unlike_sites_e": {"C1": 1.53, "C2": 0.54, "C3": 0.56, "C4": 0.57, "C5": -0.04, "C6": -0.04, "C7": 0.34, "C8": 0.57, "C9": 0.63, "C10": 0.0, "C11": 0.48, "C12": 0.36, "C13": -0.03, "C14": -0.05, "H1": 0.06, "H2": 0.03, "H3": 0.04, "H4": 0.11, "H5": 0.06, "H6": 0.04, "H7": 0.1, "H8": 0.46, "H9": 0.03, "H10": 0.05, "H11": 0.06, "H12": 0.04, "H13": 0.09, "H14": 0.1, "H15": 0.03, "N1": -1.27, "N2": -0.79, "N3": -0.89, "N4": -1.29, "N5": -1.27}, "mean_basin_volumes_Å3": {"C": 9.2, "H": 5.8, "O": 18.1, "N": 13.6}}, "structure": {"cell": {"a": 5.91, "b": 10.058, "c": 10.626, "alpha": 93.17, "beta": 98.93, "gamma": 102.21}, "sites": [["C", "2i", -0.0031, 0.4966, 0.1882], ["C", "2i", 0.0523, 0.6254, 0.1246], ["C", "2i", 0.1178, 0.2976, 0.8981], ["C", "2i", 0.1355, 0.8596, 0.0167], ["C", "2i", 0.1524, 0.0424, 0.345], ["C", "2i", 0.1612, 0.9156, 0.3847], ["C", "2i", 0.1789, 0.6595, 0.476], ["C", "2i", 0.3042, 0.7812, 0.0369], ["C", "2i", 0.3282, 0.25, 0.2456], ["C", "2i", 0.3337, 0.1181, 0.2899], ["C", "2i", 0.3533, 0.8558, 0.3706], ["C", "2i", 0.4394, 0.3286, 0.5965], ["C", "2i", 0.463, 0.0673, 0.6839], ["C", "2i", 0.4739, 0.9398, 0.7226], ["H", "2i", 0.003, 0.0856, 0.3567], ["H", "2i", 0.0043, 0.6409, 0.4174], ["H", "2i", 0.0195, 0.8616, 0.4285], ["H", "2i", 0.1718, 0.956, 0.9741], ["H", "2i", 0.1775, 0.7167, 0.5665], ["H", "2i", 0.215, 0.561, 0.4978], ["H", "2i", 0.291, 0.3337, 0.8742], ["H", "2i", 0.3208, 0.4704, 0.165], ["H", "2i", 0.2972, 0.2842, 0.5166], ["H", "2i", 0.3112, 0.1075, 0.6958], ["H", "2i", 0.33, 0.8821, 0.7635], ["H", "2i", 0.3745, 0.3132, 0.6863], ["H", "2i", 0.476, 0.8144, 0.01], ["H", "2i", 0.4802, 0.301, 0.2056], ["H", "2i", 0.4886, 0.4384, 0.5911], ["O", "2i", 0.1917, 0.5403, 0.7746], ["N", "2i", 0.0761, 0.1799, 0.9514], ["N", "2i", 0.1524, 0.3066, 0.2515], ["N", "2i", 0.1725, 0.4285, 0.1997], ["N", "2i", 0.2636, 0.6643, 0.0908], ["N", "2i", 0.3563, 0.7282, 0.4068]], "relaxed_in": "r²SCAN+rVV10", "starting_structure": "a measured one from the Crystallography Open Database"}, "ground_state": {"method": "r²SCAN+rVV10", "program": "our DFT code", "energy_above_hull_meV_per_atom": 234, "magnetic_order": "none"}, "notes_on_the_results": {"notes": ["The remaining notes are on the crystal's structure and ground state.", "Its volume ends 8% smaller than in the measured structure from which it began. The calculation leaves out thermal and zero-point expansion.", "In our tests on crystals of molecules, so narrow a gap in r²SCAN+rVV10 was typically 25 to 40% narrower than HSE06's, which may itself be too narrow."]}, "run_times": {"this_property": ["Our DFT code, r²SCAN+rVV10 single point with Bader charges (70 atoms, 72 k-points): 33 s on 16 vCPUs (AMD EPYC)."]}}